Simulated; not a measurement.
{"formula": "Ga3AlN4", "space_group": "Cm", "property": "point defect", "of": {"defect": "Al on Ga's site", "site": ["Ga", "2a", 0, 0, 0]}, "method": {"name": "r²SCAN supercell at one k-point, searched from several starting structures in PBEsol, corrected for its size, and set against HSE06's band edges", "program": "VASP 6.6.1, with our DFT code for the band edges and the permittivity, and pydefect 0.10.1 for the correction", "known_error": "This sort of defect wasn't checked systematically, but donors' levels deeper than 0.1 eV were 0.4 eV from measured ones on average, and anion vacancies' 0.6 eV; formation energies were 0.5 eV off for Schottky and Frenkel pairs, nearly all in halides, and a like calculation of neutral oxygen vacancies was 0.8 eV off."}, "notes": ["An electron that might trap itself beside it wasn't sought. Only the nearest neighbours are listed, so longer bonds may be left out. HSE06 often makes so wide a gap too narrow, by a few tenths of an eV or, in the widest, by over 2 eV, so levels may lie further from one edge or both than is given, and one just inside the true gap may be missed. The edges' error also passes into the formation energies of charged states, and of those with a shallow or localised carrier.", "The remaining notes are on the crystal's structure and ground state.", "The gap in r²SCAN is typically 20 to 30% too narrow, by our tests."], "caution": "Some of these results are doubtful; see the notes after them.", "structure": {"cell": {"a": 11.647, "b": 3.164, "c": 5.477, "beta": 118.05}, "sites": [["Ga", "2a", 0, 0, 0], ["Ga", "2a", 0.2487, 0, 0.5817], ["Ga", "2a", 0.498, 0, 0.4964], ["Al", "2a", 0.7482, 0, 0.0808], ["N", "2a", 0.1908, 0, 0.1837], ["N", "2a", 0.4379, 0, 0.7712], ["N", "2a", 0.6879, 0, 0.6937], ["N", "2a", 0.9332, 0, 0.2651]], "relaxed_in": "r²SCAN", "starting_structure": "an ordered model of a disordered alloy, made by putting other elements into a structure from the Materials Project or the Crystallography Open Database and relaxing it with the learned potential PET-OMat"}, "values": {"host_band_gap_eV": 3.73, "stable_charges": [0], "transition_levels": [], "formation_energy_with_fermi_level_at_valence_band_top_eV": {"0": -0.07}, "formation_energy_with_fermi_level_in_mid_gap_eV": -0.07, "growth_for_these_energies": {"favours_the_defect": "most", "chemical_potentials_from_elements_at_0_K_eV": {"Al": -1.96, "Ga": 0.0}, "in_equilibrium_with": ["solid AlN from the Materials Project"]}}, "ground_state": {"method": "r²SCAN", "program": "our DFT code", "energy_above_hull_meV_per_atom": 4, "magnetic_order": "none"}, "notes_on_the_results": {"notes": ["Charges from +2 to −2 were calculated, in a supercell of 72 atoms whose images lie 9.5 Å apart. There, at one mean-value k-point, away from Γ, VASP relaxed 16 defect structures with PBEsol, and then, with r²SCAN, the best at each charge that the defect held. A relaxation stops, often at its first step in the second functional, once it is predicted to gain under 4 meV more in the first or 8 meV in the second, and that gain is counted. One that runs out of steps may have up to 50 meV left. The size correction (after Kumagai and Oba) uses a static permittivity of 9.0 to 10.1 by axis. Of three sites it is on the one that is lowest at a charge of 0, by 0.00 and 0.04 eV in PBEsol. Its other charges were started only there, and on another site its levels may differ.", "Aligned by the mean electrostatic potential, HSE06's valence-band top lies 0.59 eV below r²SCAN's, and its conduction-band bottom 0.26 eV above r²SCAN's, whose gap is 2.89 eV with the supercell's settings. Unless it is said below, a deep level stays put while those edges move, so its depth changes by that edge's shift.", "The defect is neutral at every Fermi level, with no level in the gap.", "At a charge of 0, it has 4 N at 1.87 to 1.90 Å, where Ga had 4 N at 1.93 to 1.96 Å.", "These energies put the crystal 4 meV per atom above its competing phases of other formulas, which is within the functional's error, so it is taken as level with them, which narrows the chemical potentials' range or fixes them.", "With the Fermi level at the valence-band top, the formation energy is 2.22 eV at a charge of +2. By these runs that charge is never stable, and in a larger cell the defect may not keep it.", "N₂ is taken as no richer than at 1000 K and 1 bar, and all else is at 0 K. When neutral it costs about nothing, so it mixes freely with the host.", "Another form of this crystal is 1 meV per atom lower, so this one may be unstable to a distortion that this supercell can't hold."]}, "run_times": {"this_property": ["Our DFT code, r²SCAN single point (8 atoms, 120 k-points): 7 s on 4 vCPUs (AMD EPYC).", "Our DFT code, HSE06 single point (8 atoms, 135 k-points): 28 s on 16 vCPUs (AMD EPYC).", "Our DFT code, r²SCAN single point with band energies (8 atoms, 243 k-points, bands at 4 k-points): 7 s on 4 vCPUs (AMD EPYC).", "Our DFT code, r²SCAN DFPT Γ-point phonons, permittivity and Born charges with their ground state (8 atoms, 200 k-points, further k-points of its own for the field's response): 19 s on 16 vCPUs (AMD EPYC).", "pydefect, finite-size charge corrections, 15 runs: 2 to 4 s each on 4 vCPUs, summing to 39 s.", "Its runs, timed or not, include those on the perfect crystal, and any on an element, but not those behind its hull of competing phases."]}}